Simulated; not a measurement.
{"formula": "YbBi2O4Br", "space_group": "P4/mmm", "property": "infrared spectrum", "method": {"name": "r²SCAN, from the harmonic vibrations at Γ and the Born charges, with those charges from Berry phases, and with the electronic permittivity in PBEsol+U (U = 5.4 eV on Yb)", "program": "dft", "known_error": "In our tests of r²SCAN on 200 measured infrared and Raman lines of 41 crystals, half of the frequencies were within 1.6% and nine in ten within 7%, soft ones worst, but no intensity was compared with a measurement; none of those tests was on a magnet."}, "notes": ["By symmetry, the optical modes are 2A1g + B1g + 3Eg, seen in Raman spectra alone; 3A2u + 4Eu, seen in infrared spectra alone; and B2u, seen in neither.", "Only a few kinds of bond are examined in naming a mode's motion, so it may also stretch others.", "The magnetic order has less symmetry than the atoms, and the modes are averaged over its domains, so any splitting that it causes is left out.", "The lines are at their harmonic, transverse frequencies. Stability away from Γ wasn't calculated. Intensities are areas, averaged over directions and for a mole of the formula as it's written. A relative one has the largest as 100, and is null where symmetry forbids the line. Brackets give the direction of the field that is absorbed. Only the main shares of the kinetic energy are given.", "The values leave out spin–orbit coupling.", "The remaining notes are on the crystal's structure and ground state.", "r²SCAN binds trivalent Yb too weakly, by about 0.6 eV for each Yb atom beyond its usual error, and divalent YbCl₂ by 0.4, in our tests against measurement. It also puts Yb's filled 4f levels too high, which narrows the gap of a compound of divalent Yb or closes it.", "Beside the open 4f shell of trivalent Ce, Eu or Yb, the gap in r²SCAN usually opens at the 4f levels, and was 4 to 8 times too narrow in our tests on five oxides.", "r²SCAN can choose the wrong magnetic order, or give one to a crystal that really has none."], "caution": "Some of these results are doubtful; see the notes after them.", "values": {"infrared_active_lines": 7, "strongest_line_cm-1": 277, "its_intensity_km_per_mol": 4055, "total_intensity_km_per_mol": 6495, "highest_polar_longitudinal_frequency_cm-1": 529, "lines": [{"frequency_cm-1": 58, "symmetry": "Eg", "relative_intensity": null, "raman_active": true, "kinetic_energy": "Bi 95%"}, {"frequency_cm-1": 72, "symmetry": "Eu (⊥ c)", "relative_intensity": 5, "raman_active": false, "kinetic_energy": "Br 88%"}, {"frequency_cm-1": 80, "symmetry": "A2u (∥ c)", "relative_intensity": 4, "raman_active": false, "kinetic_energy": "Br 86%"}, {"frequency_cm-1": 106, "symmetry": "Eu (⊥ c)", "relative_intensity": 1, "raman_active": false, "kinetic_energy": "Yb 68%, Bi 30%"}, {"frequency_cm-1": 125, "symmetry": "A1g", "relative_intensity": null, "raman_active": true, "kinetic_energy": "Bi 96%"}, {"frequency_cm-1": 185, "symmetry": "A2u (∥ c)", "relative_intensity": 0, "raman_active": false, "kinetic_energy": "Yb 64%, Bi 34%"}, {"frequency_cm-1": 273, "symmetry": "Eg", "relative_intensity": null, "raman_active": true, "kinetic_energy": "O 95%", "motion": "stretches Bi–O and Yb–O"}, {"frequency_cm-1": 277, "symmetry": "Eu (⊥ c)", "relative_intensity": 100, "raman_active": false, "kinetic_energy": "O 90%", "motion": "stretches Yb–O"}, {"frequency_cm-1": 315, "symmetry": "B2u", "relative_intensity": null, "raman_active": false, "kinetic_energy": "O 100%", "motion": "stretches Yb–O and Bi–O"}, {"frequency_cm-1": 419, "symmetry": "A2u (∥ c)", "relative_intensity": 30, "raman_active": false, "kinetic_energy": "O 91%", "motion": "stretches Yb–O and Bi–O"}, {"frequency_cm-1": 433, "symmetry": "B1g", "relative_intensity": null, "raman_active": true, "kinetic_energy": "O 100%", "motion": "stretches Yb–O and Bi–O"}, {"frequency_cm-1": 463, "symmetry": "Eg", "relative_intensity": null, "raman_active": true, "kinetic_energy": "O 100%", "motion": "stretches Bi–O and Yb–O"}, {"frequency_cm-1": 469, "symmetry": "Eu (⊥ c)", "relative_intensity": 20, "raman_active": false, "kinetic_energy": "O 100%", "motion": "stretches Bi–O"}, {"frequency_cm-1": 546, "symmetry": "A1g", "relative_intensity": null, "raman_active": true, "kinetic_energy": "O 96%", "motion": "stretches Yb–O and Bi–O"}]}, "structure": {"cell": {"a": 3.853, "c": 9.241}, "sites": [["Yb", "1a", 0, 0, 0], ["Bi", "2h", 0.5, 0.5, 0.2667], ["O", "4i", 0, 0.5, 0.1462], ["Br", "1b", 0, 0, 0.5]], "relaxed_in": "r²SCAN", "starting_structure": "a measured one from the Crystallography Open Database"}, "ground_state": {"method": "r²SCAN", "program": "dft", "energy_above_hull_meV_per_atom": 0, "magnetic_order": "antiferromagnetic"}, "notes_on_the_results": {"notes": ["HSE06 gave no electronic permittivity. The response to a field didn't converge with the k-points of our usual mesh, and no finer one was run. So PBEsol stood in for HSE06, with a U of 5.4 eV on Yb. In our tests PBEsol+U's value was 8 to 34% above HSE06's in seven magnets, and 81% in one with a narrow gap, so it doesn't compare well with another crystal's in HSE06.", "The Born charges, as means over directions and each element's atoms, are 3.83 for Yb, 4.33 for Bi, −2.65 for O and −1.89 for Br. A line's dipole needn't follow from the mean Born charges, since their principal values run from 3.00 to 5.00 for Bi and from −3.72 to −2.10 for O."]}, "run_times": {"this_property": ["r²SCAN finite-difference Γ-point phonons with their ground state (16 atoms, 84 k-points, spin-polarised): 8.3 min on 16 vCPUs (AMD EPYC).", "r²SCAN single point with Berry-phase polarisation, 14 runs (16 atoms, 200 k-points, spin-polarised): 95 s to 4.1 min each on 16 vCPUs, summing to 42 min.", "HSE06 single point (16 atoms, 36 k-points, spin-polarised): 3.3 min on 16 vCPUs (AMD EPYC).", "HSE06 DFPT permittivity and Born charges with their ground state (16 atoms, 36 k-points, spin-polarised): 37 min on 32 vCPUs (Intel Xeon).", "PBEsol+U single point, 5 runs (16 atoms, spin-polarised): from 11 s (24 k-points, light settings) to 48 s (144 k-points) on 4 vCPUs (AMD EPYC), summing to 1.9 min.", "PBEsol+U search for the lowest filling of the orbitals, 2 runs (16 atoms, 8 k-points, spin-polarised, light settings): 10 to 32 s each on 4 vCPUs (AMD EPYC).", "PBEsol+U single point with band energies, 2 runs (16 atoms, 144 k-points, spin-polarised): 25 s (bands at 34 k-points) and 26 s (bands at 66 k-points) on 16 vCPUs (AMD EPYC).", "PBEsol+U DFPT permittivity and Born charges with their ground state (16 atoms, 84 k-points, 504-point k-mesh for the field's response in a reduced basis, spin-polarised): 7.1 min on 16 vCPUs (Intel Xeon).", "Together these used 36 vCPU-hours."]}}